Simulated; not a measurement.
{"material": "amorphous SiO₂/largely crystalline HfO₂ with an oxide layer of 75% Ta and 25% Mo", "family": "dipole layers between amorphous silica and largely crystalline hafnia", "design": {"dopant": "Mo", "codopant": "Ta", "share": 75}, "added_cations_1e14_per_cm2": {"Mo": 1.81, "Ta": 5.44}, "method": "Learned potentials made this structure. NEP89 quenched the two films, and PET-MAD relaxed them, and then, with every mass set to 25 u, melted the middle of the stack at 5000 K, held it at 3200 K for 4.5 ps, cooled it to 1400 K in 9 ps and then to 100 K, and relaxed it. r²SCAN at 500 eV (PAW, Γ point, dipole correction) then relaxed it for up to 12 steps, towards 0.12 eV/Å. Atoms tagged 0 stayed where the potentials put them, and those tagged 2 moved as one body. The undoped stacks' and crystalline oxides' values were calculated beforehand in the DFT code, with the same PAW files. A threshold shift is the vacuum step of a blank, which is the same stack with a layer of HfO₂, less this stack's.", "check_against_measurements": "This method missed its check: for six elements, differences between mean shifts were 0.32 V off, where 0.25 was allowed and predicting no change gives 0.44. That supports a large change's direction, and not its size. The other quantities are unchecked. No measured shift was compared for Mo.", "limits": "There is no silicon channel, gate metal or fixed charge, and the layer was put at the interface by hand. The potentials have no explicit long-range electrostatics. PET-MAD's energies favour large dipoles more than r²SCAN's do, so it probably exaggerates differences between layers. The slab's free faces can set its gap. The melt's height is fixed by an assumed volume for each oxide, which the added thickness mostly repeats.", "note": "This is one small glass. Its step scatters from glass to glass by 0.6 to 1.2 V, depending on the layer, so only the mean of many is a prediction. A state's shares are as the DFT code divides it among the atoms, and another division would give other shares.", "zero_of_the_shifts": "The blank only adds HfO₂ to HfO₂, which should shift nothing, yet its vacuum step lies 0.26 ± 0.05 V from that of the stack with no layer, for an unknown cause. So the zero of these shifts is unsure by about that much, and those from the blank were mostly more negative than the measured ones.", "threshold_shift_of_all_cells_V": {"mean": -0.332, "standard_error": 0.071, "cells": 123, "mean_from_the_stack_with_no_layer": -0.061}, "left_out_of_the_mean_because": "the gap was under 0.2 eV", "r2SCAN": {"vacuum_step_hafnia_less_silica_eV": -3.551, "slab_gap_eV": 0.026, "highest_filled_state_shares": {"Si": 0.05, "O": 0.95, "Hf": 0.0, "Ta": 0.0, "Mo": 0.0}, "lowest_empty_state_shares": {"Si": 0.01, "O": 0.35, "Hf": 0.02, "Ta": 0.06, "Mo": 0.56}, "threshold_shift_V": 1.469, "largest_force_left_eV_per_angstrom": 0.31, "dopants": {"Mo": {"effective_coordination_number": 4.02, "oxygen_bond_angstrom": 1.797, "share_of_its_oxygens_on_Si": 0.11, "share_of_its_oxygens_on_Hf": 0.44}, "Ta": {"effective_coordination_number": 5.58, "oxygen_bond_angstrom": 1.974, "share_of_its_oxygens_on_Si": 0.1, "share_of_its_oxygens_on_Hf": 0.7}}, "Si_O_Si_bridges": 45, "oxygens_on_one_Si": 6, "O_O_bonds": 0}, "structure_from_the_learned_potentials": {"cell_angstrom": [10.5, 10.5, 30.0], "elements": "Si Si Si O O Si O Si O O O O O Si O Si O Si O O O Si O O Si O O O O O Si Si Si O Si Si O Si O O O O Si O Si O O O O O Si Si O O O Si Si O O O Si O O Si O O O O O O O O Hf O O O Hf O O O O O O O O O O O Hf Hf O O O O Hf O Hf Hf Hf Hf Hf O O O O Hf O Hf O Hf Hf O O O O Hf O O Hf O Hf Hf Hf O O Hf Hf O Hf Hf O O O O Hf O O O O O O O O O O Ta Ta Mo Ta O Ta O O O O O O O Ta O O Mo O O O O O O O Ta O O O", "tags": "10000010011110101010001000001111110011000001101000111111111011110110100012221221221222211111122111212121121212221121112221122111221221211122122111111111111111111111111111111", "positions_angstrom": [[3.578, 6.531, 11.975], [4.351, 6.326, 8.839], [2.448, 8.462, 7.99], [2.838, 4.144, 6.15], [7.627, 9.33, 5.293], [5.653, 1.527, 7.74], [5.126, 0.764, 9.035], [7.677, 0.293, 5.987], [6.146, 0.677, 6.42], [0.292, 3.959, 12.547], [9.56, 7.524, 12.272], [4.009, 6.249, 10.441], [4.811, 6.427, 13.063], [7.079, 5.138, 6.093], [7.133, 9.648, 9.833], [1.261, 4.443, 6.4], [1.838, 4.013, 10.427], [0.442, 7.311, 6.341], [4.734, 9.643, 10.964], [1.574, 8.473, 6.607], [0.241, 3.421, 5.599], [9.214, 2.897, 5.915], [8.451, 5.127, 12.066], [8.537, 1.519, 5.256], [8.112, 7.9, 5.923], [5.745, 7.101, 8.681], [7.882, 7.853, 7.544], [10.353, 6.924, 7.792], [9.761, 3.819, 10.12], [8.669, 10.317, 11.868], [0.104, 7.55, 9.28], [8.678, 9.969, 10.24], [8.307, 6.684, 11.624], [0.304, 6.145, 10.091], [7.291, 6.694, 8.533], [4.309, 4.074, 6.829], [7.033, 7.432, 12.306], [5.896, 7.578, 13.434], [3.362, 9.729, 8.338], [4.557, 2.524, 7.141], [8.149, 4.062, 5.531], [8.451, 0.153, 7.405], [8.473, 1.536, 8.273], [9.595, 8.721, 9.827], [5.842, 0.054, 10.263], [7.405, 5.312, 7.684], [1.491, 8.325, 9.304], [3.285, 7.091, 7.905], [7.002, 2.208, 8.343], [9.685, 7.836, 5.488], [3.938, 9.382, 12.325], [9.39, 3.848, 11.716], [8.018, 6.627, 9.996], [3.022, 8.063, 12.088], [8.624, 2.508, 12.141], [7.763, 1.159, 12.266], [3.05, 1.582, 13.615], [9.093, 0.944, 9.654], [9.902, 10.452, 14.478], [4.376, 4.826, 8.263], [1.839, 4.046, 12.05], [2.491, 5.461, 12.499], [2.688, 2.812, 12.644], [0.588, 4.607, 9.565], [0.984, 4.418, 8.02], [3.118, 0.186, 12.788], [1.868, 1.414, 14.727], [9.368, 2.627, 7.513], [6.463, 1.171, 11.287], [7.318, 6.586, 5.358], [1.026, 5.926, 5.762], [5.529, 4.662, 5.903], [3.05, 9.654, 20.846], [3.823, 6.343, 22.921], [6.31, 1.097, 24.68], [3.823, 9.843, 22.923], [8.242, 2.725, 20.684], [6.353, 6.344, 22.724], [1.106, 6.339, 22.745], [9.525, 6.579, 19.143], [6.309, 4.595, 24.678], [3.511, 1.089, 24.741], [3.611, 1.041, 21.231], [8.75, 8.091, 24.744], [1.065, 4.59, 24.701], [6.31, 8.1, 24.674], [9.08, 2.836, 22.929], [9.863, 4.653, 21.007], [8.277, 9.941, 20.868], [3.498, 0.784, 17.948], [9.457, 9.79, 19.231], [4.566, 4.608, 21.007], [6.604, 6.304, 19.301], [6.352, 9.85, 22.72], [2.362, 6.34, 24.324], [8.396, 7.922, 16.982], [3.13, 6.273, 20.721], [9.737, 6.335, 16.993], [10.197, 1.088, 23.224], [0.152, 1.01, 18.94], [7.603, 9.841, 24.308], [8.285, 4.995, 16.716], [1.107, 9.841, 22.743], [9.659, 8.079, 21.185], [1.966, 4.641, 21.04], [2.362, 2.839, 24.324], [4.093, 6.748, 19.056], [10.194, 4.588, 23.226], [7.136, 8.245, 20.633], [7.603, 6.341, 24.311], [2.362, 9.84, 24.325], [9.079, 9.839, 22.927], [1.9, 7.858, 20.626], [0.057, 4.548, 17.704], [6.354, 2.839, 22.721], [3.193, 2.944, 20.81], [7.267, 3.11, 18.707], [9.784, 1.105, 21.066], [7.602, 2.838, 24.31], [3.51, 8.09, 24.74], [4.941, 4.593, 23.205], [5.81, 4.318, 19.235], [8.182, 6.389, 20.685], [1.107, 2.835, 22.742], [3.825, 2.842, 22.925], [0.289, 8.284, 19.461], [10.248, 8.546, 13.831], [4.255, 9.739, 19.236], [4.94, 8.094, 23.202], [4.942, 1.093, 23.204], [4.496, 8.067, 21.118], [1.066, 8.092, 24.701], [8.749, 4.588, 24.742], [0.941, 7.487, 17.69], [10.196, 8.091, 23.226], [6.696, 9.322, 18.339], [1.454, 2.556, 19.779], [4.25, 2.758, 19.156], [1.066, 1.092, 24.701], [8.752, 1.087, 24.743], [2.202, 5.304, 18.831], [9.08, 6.34, 22.932], [3.509, 4.592, 24.739], [9.61, 2.882, 19.134], [4.92, 1.347, 16.832], [0.59, 4.261, 19.565], [8.743, 3.206, 17.105], [6.798, 8.511, 16.572], [0.273, 1.08, 15.729], [3.054, 6.858, 16.218], [1.878, 8.541, 16.209], [0.55, 9.791, 16.664], [1.658, 8.703, 14.349], [4.526, 1.867, 14.261], [5.428, 7.612, 17.263], [6.691, 10.139, 15.811], [4.998, 4.835, 17.419], [7.176, 1.098, 13.757], [5.585, 8.068, 19.305], [6.614, 7.573, 14.909], [10.196, 7.196, 15.242], [3.305, 5.422, 17.26], [9.436, 1.218, 17.328], [7.203, 1.06, 20.656], [9.927, 2.824, 15.61], [3.228, 9.679, 16.734], [1.61, 1.424, 17.449], [1.574, 10.117, 19.519], [2.598, 4.192, 16.365], [6.071, 1.409, 15.288], [5.092, 9.002, 13.434], [7.321, 4.514, 20.838], [7.216, 2.656, 16.041]]}, "structure_after_r2SCAN": {"cell_angstrom": [10.5, 10.5, 30.0], "elements": "Si Si Si O O Si O Si O O O O O Si O Si O Si O O O Si O O Si O O O O O Si Si Si O Si Si O Si O O O O Si O Si O O O O O Si Si O O O Si Si O O O Si O O Si O O O O O O O O Hf O O O Hf O O O O O O O O O O O Hf Hf O O O O Hf O Hf Hf Hf Hf Hf O O O O Hf O Hf O Hf Hf O O O O Hf O O Hf O Hf Hf Hf O O Hf Hf O Hf Hf O O O O Hf O O O O O O O O O O Ta Ta Mo Ta O Ta O O O O O O O Ta O O Mo O O O O O O O Ta O O O", "tags": "10000010011110101010001000001111110011000001101000111111111011110110100012221221221222211111122111212121121212221121112221122111221221211122122111111111111111111111111111111", "positions_angstrom": [[3.5, 6.388, 11.939], [4.351, 6.326, 8.839], [2.448, 8.462, 7.99], [2.838, 4.144, 6.15], [7.627, 9.33, 5.293], [5.653, 1.527, 7.74], [5.124, 0.757, 9.033], [7.677, 0.293, 5.987], [6.146, 0.677, 6.42], [0.166, 3.896, 12.551], [9.498, 7.29, 12.202], [3.987, 6.156, 10.429], [4.722, 6.282, 13.04], [7.079, 5.138, 6.093], [7.106, 9.574, 9.772], [1.261, 4.443, 6.4], [1.734, 3.872, 10.433], [0.442, 7.311, 6.341], [4.728, 9.514, 10.931], [1.574, 8.473, 6.607], [0.241, 3.421, 5.599], [9.214, 2.897, 5.915], [8.276, 4.954, 12.037], [8.537, 1.519, 5.256], [8.112, 7.9, 5.923], [5.745, 7.101, 8.681], [7.882, 7.853, 7.544], [10.353, 6.924, 7.792], [9.68, 3.742, 10.11], [8.62, 10.178, 11.822], [0.12, 7.496, 9.283], [8.651, 9.897, 10.182], [8.197, 6.513, 11.598], [0.278, 6.071, 10.08], [7.291, 6.694, 8.533], [4.309, 4.074, 6.829], [6.977, 7.311, 12.334], [5.79, 7.433, 13.409], [3.362, 9.729, 8.338], [4.557, 2.524, 7.141], [8.149, 4.062, 5.531], [8.451, 0.153, 7.405], [8.473, 1.536, 8.273], [9.58, 8.645, 9.825], [5.808, -0.039, 10.217], [7.405, 5.312, 7.684], [1.498, 8.278, 9.314], [3.285, 7.091, 7.905], [7.002, 2.208, 8.343], [9.685, 7.836, 5.488], [3.87, 9.24, 12.243], [9.279, 3.714, 11.698], [7.977, 6.558, 9.994], [2.96, 7.922, 12.041], [8.552, 2.36, 12.186], [7.71, 0.989, 12.253], [2.884, 1.368, 13.56], [9.058, 0.901, 9.658], [9.764, 10.188, 14.319], [4.376, 4.826, 8.263], [1.717, 3.918, 12.047], [2.421, 5.314, 12.48], [2.5, 2.657, 12.688], [0.525, 4.529, 9.552], [0.984, 4.418, 8.02], [2.982, 0.006, 12.69], [1.72, 1.11, 14.683], [9.368, 2.627, 7.513], [6.41, 1.046, 11.293], [7.318, 6.586, 5.358], [1.026, 5.926, 5.762], [5.529, 4.662, 5.903], [2.697, 9.109, 20.714], [3.311, 5.778, 22.822], [5.799, 0.531, 24.582], [3.312, 9.277, 22.824], [7.844, 2.162, 20.548], [5.841, 5.778, 22.625], [0.594, 5.774, 22.646], [9.323, 5.914, 19.112], [5.798, 4.029, 24.579], [2.999, 0.524, 24.642], [3.246, 0.502, 21.113], [8.238, 7.525, 24.645], [0.553, 4.024, 24.602], [5.798, 7.534, 24.575], [8.568, 2.271, 22.83], [9.44, 4.084, 20.954], [7.774, 9.363, 20.469], [3.266, 0.279, 17.851], [9.188, 9.27, 19.04], [4.166, 4.056, 20.902], [6.335, 5.772, 19.156], [5.84, 9.285, 22.621], [1.85, 5.775, 24.225], [8.137, 7.387, 17.129], [2.766, 5.711, 20.58], [9.447, 5.864, 16.871], [9.686, 0.522, 23.125], [-0.162, 0.506, 18.83], [7.091, 9.276, 24.21], [7.985, 4.551, 16.61], [0.595, 9.276, 22.644], [9.235, 7.552, 21.045], [1.569, 4.107, 20.956], [1.85, 2.273, 24.225], [3.821, 6.154, 18.949], [9.683, 4.022, 23.128], [6.725, 7.591, 20.732], [7.091, 5.775, 24.212], [1.85, 9.275, 24.226], [8.568, 9.273, 22.828], [1.547, 7.307, 20.555], [-0.249, 4.02, 17.571], [5.843, 2.274, 22.622], [2.806, 2.4, 20.672], [6.922, 2.618, 18.606], [9.328, 0.564, 20.904], [7.091, 2.272, 24.211], [2.998, 7.525, 24.641], [4.43, 4.027, 23.106], [5.464, 3.81, 19.122], [7.842, 5.797, 20.596], [0.595, 2.269, 22.643], [3.314, 2.276, 22.826], [-0.052, 7.744, 19.403], [10.061, 8.242, 13.792], [3.961, 9.204, 19.168], [4.428, 7.529, 23.104], [4.431, 0.527, 23.105], [4.095, 7.492, 21.02], [0.554, 7.526, 24.602], [8.237, 4.022, 24.643], [0.607, 7.035, 17.615], [9.684, 7.525, 23.127], [6.571, 8.852, 18.616], [1.066, 2.074, 19.675], [3.891, 2.22, 19.039], [0.555, 0.526, 24.602], [8.241, 0.521, 24.644], [1.839, 4.813, 18.741], [8.568, 5.774, 22.833], [2.997, 4.026, 24.64], [9.258, 2.403, 19.024], [4.648, 0.758, 16.674], [0.184, 3.797, 19.48], [8.497, 2.772, 16.995], [6.634, 8.17, 16.591], [0.101, 0.723, 15.626], [2.725, 6.341, 16.158], [1.561, 8.047, 16.119], [0.261, 9.348, 16.472], [1.475, 8.254, 14.254], [4.377, 1.6, 14.194], [5.142, 7.424, 17.27], [6.7, 9.837, 15.949], [4.687, 4.33, 17.293], [7.104, 0.771, 13.74], [5.285, 7.523, 19.285], [6.464, 7.341, 14.908], [9.926, 6.844, 15.184], [2.983, 4.903, 17.183], [9.2, 0.788, 17.192], [6.76, 0.542, 20.523], [9.648, 2.417, 15.49], [2.909, 9.147, 16.686], [1.36, 0.903, 17.391], [1.223, 9.586, 19.448], [2.27, 3.668, 16.302], [5.881, 0.99, 15.182], [5.0, 8.872, 13.414], [6.908, 3.96, 20.775], [6.911, 2.272, 15.989]]}, "run_times": ["melt and quench of 2 cells with the learned potential PET-MAD, 64 runs (173 atoms): 2,261 to 5,002 s each on 4 vCPUs (AMD EPYC, Intel Xeon).", "r²SCAN relaxation, 128 runs (173 atoms): 143 to 1,154 s each on 16 vCPUs (AMD EPYC, Intel Xeon).", "HSE06 single point, 4 runs (173 atoms): 465 to 1,065 s each on 16 vCPUs (AMD EPYC, Intel Xeon)."]}